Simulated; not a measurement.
{"series": "A free film of polar orthorhombic (Pca2₁) Hf0.5Zr0.5O2 with (011) faces, 8 layers of cations thick, at +1.5% biaxial strain", "what_changes": "what cancels the polarisation's bound charge", "about": "These values are gathered from the members' own records, and the series may have further members that aren't given here. A pair of members is compared in the methods that have both. The methods disagree on it if two put it in opposite orders, each by more than any stated margin, and it's otherwise too close to tell if one is within that margin. Signs are counted likewise. A percentage is null where the mean size is within the margin. Agreement between methods doesn't show that they're right.", "quantities": [{"quantity": "the film's gap, in eV", "methods_and_checks": [{"for": ["nothing"], "about": "Single points, in VASP unless another code is named, on r²SCAN+rVV10 structures that the learned potential PET-MAD searched, at 0 K with static nuclei. One-shot HSE06 is HSE06's energy and levels on r²SCAN+rVV10's orbitals, without self-consistency. The crystals' ionisation energies in HSE06, one-shot or self-consistent, against 9 from photoemission on oxides and GaN: 7% off on average (our mark is 10%), and 3 are too large in size; the changes between them are 71% off (mark 50%), and 24 of 27 go the right way. This missed our marks. A search with twice the effort, from another seed, found a lower form, by over 0.02 J/m², in 0 of 40 bare films that keep their phase. The largest gain was 0.00 J/m², or 0% of their mean surface energy. The records give the forms so found, but a film with no such start may have missed as much. One-shot gaps are wider than self-consistent ones by 10% in TiO2, 32% in CeO2, and within 5% of them in our other compounds that had both."}, {"for": ["1 × (OH⁻ added on the polarisation's positive face and H⁺ added on its negative one)"], "about": "Single points, in VASP unless another code is named, on r²SCAN+rVV10 structures that the learned potential PET-MAD searched, at 0 K with static nuclei. One-shot HSE06 is HSE06's energy and levels on r²SCAN+rVV10's orbitals, without self-consistency. The crystals' ionisation energies in HSE06, one-shot or self-consistent, against 9 from photoemission on oxides and GaN: 7% off on average (our mark is 10%), and 3 are too large in size; the changes between them are 71% off (mark 50%), and 24 of 27 go the right way. This missed our marks. A search with twice the effort, from another seed, found a lower form, by over 0.02 J/m², in 3 of 34 films with an ending or moved ions that keep their phase. The largest gain was 0.09 J/m², or 8% of their mean surface energy. The records give the forms so found, but a film with no such start may have missed as much. With hydrogen on the faces, the levels depend on which of several nearly tied arrangements is lowest. In 33 of our first 94 watered films with several forms, those within 0.1 eV of each other differed by over 0.5 eV in the vacuum's step, and by up to 1.9 eV, or 30% of an ionisation energy. One-shot gaps are wider than self-consistent ones by 10% in TiO2, 32% in CeO2, and within 5% of them in our other compounds that had both."}], "members": [{"member": "nothing", "note": "A film that we count as having left this phase is 0.42 J/m² lower in r²SCAN+rVV10. Its faces have over 11 μC/cm² of uncancelled charge. Any faces with which it leaves its phase are passed over, so its faces needn't be those that it has at other thicknesses.", "r²SCAN+rVV10": 2.91, "one-shot HSE06": 4.07, "HSE06": 3.78}, {"member": "1 × (OH⁻ added on the polarisation's positive face and H⁺ added on its negative one)", "note": "The bare film that its change counts from lies on another cut of the crystal, so that change includes rearranging the film from one cut to the other. The bare film that its change counts from is only metastable, 0.42 J/m² over one that has left the phase, in r²SCAN+rVV10.", "r²SCAN+rVV10": 3.81, "one-shot HSE06": 4.99, "HSE06": 4.76}], "agreement": {"margin": 0.05, "all methods": {"on_each_member's_sign": {"agree": 2, "disagree": 0}, "on_each_pair's_order": {"agree": 1, "disagree": 0}}, "one-shot HSE06 against r²SCAN+rVV10": {"on_each_member's_sign": {"agree": 2, "disagree": 0}, "on_each_pair's_order": {"agree": 1, "disagree": 0}, "mean_difference": 1.17, "mean_absolute_difference_as_percent_of_the_mean_size": 34.8, "mean_absolute_difference_in_changes_between_members_as_percent_of_their_mean_size": 2.2}, "HSE06 against r²SCAN+rVV10": {"on_each_member's_sign": {"agree": 2, "disagree": 0}, "on_each_pair's_order": {"agree": 1, "disagree": 0}, "mean_difference": 0.91, "mean_absolute_difference_as_percent_of_the_mean_size": 27.1, "mean_absolute_difference_in_changes_between_members_as_percent_of_their_mean_size": 8.9}}}, {"quantity": "the vacuum's level beside the polarisation's negative face, over that beside its positive one, in eV", "methods_and_checks": [{"for": ["nothing"], "about": "Single points, in VASP unless another code is named, on r²SCAN+rVV10 structures that the learned potential PET-MAD searched, at 0 K with static nuclei. One-shot HSE06 is HSE06's energy and levels on r²SCAN+rVV10's orbitals, without self-consistency. It hasn't been checked against measurements. A search with twice the effort, from another seed, found a lower form, by over 0.02 J/m², in 0 of 40 bare films that keep their phase. The largest gain was 0.00 J/m², or 0% of their mean surface energy. The records give the forms so found, but a film with no such start may have missed as much."}, {"for": ["1 × (OH⁻ added on the polarisation's positive face and H⁺ added on its negative one)"], "about": "Single points, in VASP unless another code is named, on r²SCAN+rVV10 structures that the learned potential PET-MAD searched, at 0 K with static nuclei. One-shot HSE06 is HSE06's energy and levels on r²SCAN+rVV10's orbitals, without self-consistency. It hasn't been checked against measurements. A search with twice the effort, from another seed, found a lower form, by over 0.02 J/m², in 3 of 34 films with an ending or moved ions that keep their phase. The largest gain was 0.09 J/m², or 8% of their mean surface energy. The records give the forms so found, but a film with no such start may have missed as much. With hydrogen on the faces, the levels depend on which of several nearly tied arrangements is lowest. In 33 of our first 94 watered films with several forms, those within 0.1 eV of each other differed by over 0.5 eV in the vacuum's step, and by up to 1.9 eV, or 30% of an ionisation energy."}], "members": [{"member": "nothing", "note": "A film that we count as having left this phase is 0.42 J/m² lower in r²SCAN+rVV10. Its faces have over 11 μC/cm² of uncancelled charge. Any faces with which it leaves its phase are passed over, so its faces needn't be those that it has at other thicknesses.", "r²SCAN+rVV10": 1.64, "r²SCAN": 1.64, "PBEsol": 1.48, "LDA": 1.48}, {"member": "1 × (OH⁻ added on the polarisation's positive face and H⁺ added on its negative one)", "note": "The bare film that its change counts from lies on another cut of the crystal, so that change includes rearranging the film from one cut to the other. The bare film that its change counts from is only metastable, 0.42 J/m² over one that has left the phase, in r²SCAN+rVV10.", "r²SCAN+rVV10": -1.49, "r²SCAN": -1.51, "PBEsol": -1.34, "LDA": -1.3}], "agreement": {"margin": 0.05, "all methods": {"on_each_member's_sign": {"agree": 2, "disagree": 0}, "on_each_pair's_order": {"agree": 1, "disagree": 0}}, "r²SCAN against r²SCAN+rVV10": {"on_each_member's_sign": {"agree": 2, "disagree": 0}, "on_each_pair's_order": {"agree": 1, "disagree": 0}, "mean_difference": -0.01, "mean_absolute_difference_as_percent_of_the_mean_size": 0.6, "mean_absolute_difference_in_changes_between_members_as_percent_of_their_mean_size": 0.6}, "PBEsol against r²SCAN+rVV10": {"on_each_member's_sign": {"agree": 2, "disagree": 0}, "on_each_pair's_order": {"agree": 1, "disagree": 0}, "mean_difference": -0.005, "mean_absolute_difference_as_percent_of_the_mean_size": 9.9, "mean_absolute_difference_in_changes_between_members_as_percent_of_their_mean_size": 9.9}, "LDA against r²SCAN+rVV10": {"on_each_member's_sign": {"agree": 2, "disagree": 0}, "on_each_pair's_order": {"agree": 1, "disagree": 0}, "mean_difference": 0.015, "mean_absolute_difference_as_percent_of_the_mean_size": 11.2, "mean_absolute_difference_in_changes_between_members_as_percent_of_their_mean_size": 11.2}}}, {"quantity": "the polar shift in the film's middle, as a percentage of the crystal's", "methods_and_checks": [{"for": ["nothing"], "about": "Single points, in VASP unless another code is named, on r²SCAN+rVV10 structures that the learned potential PET-MAD searched, at 0 K with static nuclei. One-shot HSE06 is HSE06's energy and levels on r²SCAN+rVV10's orbitals, without self-consistency. It hasn't been checked against measurements. A search with twice the effort, from another seed, found a lower form, by over 0.02 J/m², in 0 of 40 bare films that keep their phase. The largest gain was 0.00 J/m², or 0% of their mean surface energy. The records give the forms so found, but a film with no such start may have missed as much."}, {"for": ["1 × (OH⁻ added on the polarisation's positive face and H⁺ added on its negative one)"], "about": "Single points, in VASP unless another code is named, on r²SCAN+rVV10 structures that the learned potential PET-MAD searched, at 0 K with static nuclei. One-shot HSE06 is HSE06's energy and levels on r²SCAN+rVV10's orbitals, without self-consistency. It hasn't been checked against measurements. A search with twice the effort, from another seed, found a lower form, by over 0.02 J/m², in 3 of 34 films with an ending or moved ions that keep their phase. The largest gain was 0.09 J/m², or 8% of their mean surface energy. The records give the forms so found, but a film with no such start may have missed as much. With hydrogen on the faces, the levels depend on which of several nearly tied arrangements is lowest. In 33 of our first 94 watered films with several forms, those within 0.1 eV of each other differed by over 0.5 eV in the vacuum's step, and by up to 1.9 eV, or 30% of an ionisation energy."}], "members": [{"member": "nothing", "note": "A film that we count as having left this phase is 0.42 J/m² lower in r²SCAN+rVV10. Its faces have over 11 μC/cm² of uncancelled charge. Any faces with which it leaves its phase are passed over, so its faces needn't be those that it has at other thicknesses.", "r²SCAN+rVV10": 76.0}, {"member": "1 × (OH⁻ added on the polarisation's positive face and H⁺ added on its negative one)", "note": "The bare film that its change counts from lies on another cut of the crystal, so that change includes rearranging the film from one cut to the other. The bare film that its change counts from is only metastable, 0.42 J/m² over one that has left the phase, in r²SCAN+rVV10.", "r²SCAN+rVV10": 107.0}]}]}